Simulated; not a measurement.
{"material": "amorphous W₆₀Zr₂₆Ta₁₄", "nominal_atomic_percent": {"Ta": 14.0, "W": 60.0, "Zr": 26.0}, "how_its_cells_were_made": "The learned potential PET-MAD-S 1.6 cooled 6 melts of about 100 atoms (starting temperature 2800 to 3200 K) at 22 to 25 K/ps, with its pressure corrected to DFT's, to 45% of their starting temperature, and then to 300 K in a few ps. VASP, in r²SCAN at one k-point, without spin, then relaxed each glass's atoms and volume at 0 K. So fast a quench leaves more disorder than a real glass has, and the composition may really crystallise or unmix.", "cell": "Number 3 of 6. One cell's values scatter about the glass's.", "atoms_in_the_cell": {"Ta": 14, "W": 60, "Zr": 26}, "structure": {"method": "A learned potential's quench, relaxed in r²SCAN by VASP.", "cubic_cell_side_angstrom": 12.248, "positions_angstrom": {"Ta": [[0.98, 4.57, 8.81], [8.21, 3.68, 11.3], [0.99, 8.73, 5.87], [7.28, 11.28, 2.93], [5.73, 1.18, 11.04], [11.69, 9.17, 8.06], [2.11, 8.14, 3.55], [6.79, 0.44, 8.39], [7.14, 8.54, 11.08], [9.72, 4.52, 8.53], [10.19, 9.22, 10.51], [2.03, 7.57, 8.43], [2.54, 6.36, 6.15], [2.91, 10.64, 4.85]], "W": [[7.33, 11.94, 5.77], [5.31, 0.64, 1.68], [6.07, 10.83, 0.27], [4.78, 11.68, 6.86], [3.45, 11.35, 0.21], [7.5, 1.63, 3.61], [3.04, 1.82, 0.59], [9.99, 12.21, 1.85], [12.05, 7.33, 12.11], [2.76, 3.77, 5.82], [7.78, 5.95, 0.45], [7.77, 11.27, 10.46], [3.86, 9.07, 6.87], [0.88, 11.66, 0.18], [4.23, 1.57, 8.69], [7.29, 5.02, 7.01], [5.19, 3.87, 10.88], [6.88, 3.13, 8.85], [11.73, 7.81, 2.67], [9.51, 7.83, 0.87], [11.8, 11.07, 6.25], [1.0, 4.05, 0.08], [9.74, 5.3, 5.77], [2.71, 0.17, 2.76], [5.1, 0.1, 4.23], [4.68, 7.82, 9.44], [4.31, 8.84, 11.94], [11.92, 6.35, 6.99], [4.66, 7.68, 4.35], [11.19, 4.31, 10.76], [3.03, 1.21, 5.47], [5.58, 7.16, 7.08], [11.89, 6.89, 9.57], [10.39, 12.03, 11.3], [5.33, 6.33, 11.92], [2.77, 3.15, 10.52], [3.85, 7.25, 1.68], [7.6, 4.13, 4.51], [1.35, 6.08, 1.74], [10.67, 7.98, 5.32], [1.74, 8.98, 1.0], [10.21, 2.35, 0.21], [6.08, 3.17, 0.93], [9.06, 9.92, 5.9], [4.38, 10.08, 2.49], [8.43, 3.53, 1.91], [8.92, 1.61, 9.89], [8.64, 10.32, 0.55], [12.19, 11.58, 9.44], [11.32, 9.86, 0.73], [5.13, 5.16, 5.38], [5.93, 9.8, 5.0], [0.12, 5.82, 4.33], [9.59, 6.4, 10.82], [9.37, 6.23, 3.23], [2.6, 0.3, 10.31], [7.89, 0.84, 0.51], [3.15, 5.46, 3.61], [0.55, 0.85, 4.99], [3.55, 4.48, 1.05]], "Zr": [[7.59, 7.31, 5.05], [6.99, 5.97, 9.57], [8.74, 2.36, 6.59], [4.74, 10.72, 9.73], [2.49, 6.39, 11.15], [12.09, 3.58, 6.1], [2.05, 11.12, 7.72], [10.43, 3.23, 3.73], [1.49, 9.5, 10.55], [5.68, 2.38, 6.25], [1.7, 1.91, 7.85], [9.97, 0.29, 4.69], [4.61, 2.85, 3.39], [9.17, 7.5, 7.91], [11.19, 1.55, 8.02], [10.82, 5.09, 1.31], [9.47, 9.51, 3.23], [0.29, 1.83, 10.79], [6.88, 9.6, 7.96], [1.52, 3.2, 3.24], [0.15, 10.71, 3.3], [0.1, 1.47, 1.79], [9.49, 11.4, 8.17], [6.05, 5.55, 2.66], [4.17, 4.79, 8.35], [6.68, 8.4, 1.94]]}}, "density": {"method": "The volume that VASP's r²SCAN gave after the learned potential's quench.", "known_error": "Against 31 measured amorphous metals it was 3% high on average, and its root-mean-square error in a change was 9%.", "g_per_cm3": 14.4}, "resistivity": {"method": "Calculated by the Kubo–Greenwood formula, in r²SCAN without spin, by our plane-wave PAW DFT code, at 500 eV on a shifted 3×3×3 mesh. The formula's delta function is broadened to a half-width of 0.1 eV at 1/e of its height. The conductivity is averaged over the axes. The structure is VASP's relaxed one, with no thermal motion, so the temperature enters only by the Fermi function. Spin–orbit coupling, localisation beyond the cell, and a real sample's impurities, voids and surfaces are left out.", "known_error": "It narrowly missed our bar on 93 measured amorphous metals with under 40% of Mn, Fe and Co. It was about 10% low on average, and the root-mean-square error of the logarithm was 26% (32% among films), against 53% for one constant. By a split made afterwards, the 71 that are based on transition metals give 21% against 28%, with 83% of clearly different pairs in the right order, where our bar is 85%. All ten that measure over 300 µΩ cm came out at 0.4 to 0.7 of that. Only one of the 93 held nitrogen, and none was a boride or phosphide of an early transition metal.", "cautions": ["Some of these results are doubtful; see the notes after them."], "at_300_k_microohm_cm": 161.0, "at_other_broadenings_microohm_cm": {"0.05 eV": 166.0, "0.2 eV": 154.0, "0.4 eV": 145.0}, "notes_on_the_results": {"cautions": ["In this cell, the program found no broadening at which the conductivity is level at 300 K.", "Among the checked alloys that were calculated at 100 to 200 µΩ cm, one constant did as well as this method (22%), so a small difference from another such alloy may not be real."]}}, "density_of_states": {"method": "Our sums over the same levels, in r²SCAN without spin, by our plane-wave PAW DFT code, each broadened by exp(−x²/s²) with s = 0.15 eV, and counting both spins.", "known_error": "It wasn't checked against measurements. A measured Sommerfeld coefficient is larger than the bare one, by the electrons' coupling to vibrations and spins.", "at_the_fermi_level_per_ev_and_atom": 0.76}, "run_times": ["r²SCAN ground state and Kubo–Greenwood sums in our DFT code (100 atoms): 420 s on 16 vCPUs (AMD EPYC)."]}